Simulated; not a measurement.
{"formula": "NaLi2AcAs2", "space_group": "P-3m1", "property": "relaxed structure and formation energy", "method": {"name": "r²SCAN", "program": "dft", "known_error": "On compounds other than oxides and halides in our tests, it missed measured formation enthalpies by 0.06 eV per atom and volumes by 1.6% on average."}, "notes": ["A learned potential took the relaxation's first steps, and DFT finished it. No distortion of lower symmetry was looked for, except any that an order of spins or orbitals brings, so the crystal may be unstable against one.", "The values with spin–orbit coupling rest on a further run, with no atom moved. All the others leave it out.", "The hull is built from a list of measured and predicted phases of these elements, in the same method. Most of those were relaxed by a learned potential and then loosely by DFT, which in a few left the potential's cell as it was.", "The formation energy is relative to bcc Na, bcc Li, fcc Ac and black As (not its usual form).", "Our list of phases has no other structure of this formula, so none was compared.", "Actinium has no stable isotope, so this crystal is radioactive.", "The gap in r²SCAN is typically 20 to 30% too narrow, by our tests."], "values": {"formation_energy_eV_per_atom": -1.114, "energy_above_hull_meV_per_atom": 0, "cohesive_energy_eV_per_atom": 3.36, "band_gap_eV": 1.13, "gap_is_direct": false, "least_direct_gap_eV": 1.53, "density_g_per_cm3": 5.25, "volume_Å3_per_atom": 21.8, "magnetic_order": "none", "formation_energy_with_spin_orbit_eV_per_atom": -1.114, "band_gap_with_spin_orbit_eV": 1.07, "least_direct_gap_with_spin_orbit_eV": 1.44, "dimensions_of_bonding": 3, "is_polar": false, "nearest_neighbours_Å": {"Li–As": 2.7, "Na–Li": 2.82, "Ac–As": 3.24}, "neighbours": {"Na": "6 Li at 2.82 Å, 6 As at 3.16 Å and 2 Ac at 3.71 Å", "Li": "4 As (3 at 2.70 and 1 at 2.86 Å), 3 Na at 2.82 Å, 3 Li at 3.38 Å and 3 Ac at 3.70 Å [LiAs₄ tetrahedron, angles 105 to 113°]", "Ac": "6 As at 3.24 Å, 6 Li at 3.70 Å and 2 Na at 3.71 Å [AcAs₆ octahedron]", "As": "4 Li (3 at 2.70 and 1 at 2.86 Å), 3 Na at 3.16 Å and 3 Ac at 3.24 Å"}, "lowest_mixture_of_other_formulas": [{"formula": "Li3AcAs2", "space_group": "P-3m1", "share_of_atoms": 0.5, "formation_energy_eV_per_atom": -1.154, "structure_is_by_analogy": true}, {"formula": "Na2LiAs", "space_group": "P6_3/mmc", "share_of_atoms": 0.333, "formation_energy_eV_per_atom": -0.645, "structure_is_from": "OQMD"}, {"formula": "AcAs", "space_group": "Fm-3m", "share_of_atoms": 0.167, "formation_energy_eV_per_atom": -1.782, "structure_is_by_analogy": true}], "energy_above_that_mixture_meV_per_atom": -25}, "structure": {"cell": {"a": 4.514, "c": 7.414}, "sites": [["Na", "1a", 0, 0, 0], ["Li", "2d", "1/3", "2/3", 0.1451], ["Ac", "1b", 0, 0, 0.5], ["As", "2d", "1/3", "2/3", 0.7596]], "relaxed_in": "r²SCAN", "before_relaxation": {"source": "a calculated one from the Alexandria database", "space_group": "P-3m1", "cell": {"a": 4.531, "c": 7.43}, "sites": [["Na", "1a", 0, 0, 0], ["Li", "2d", "1/3", "2/3", 0.1482], ["Ac", "1b", 0, 0, 0.5], ["As", "2d", "1/3", "2/3", 0.7576]]}}, "notes_on_the_results": {"notes": ["Through its 6 As, Na shares faces with 6 Li and 2 Ac, edges with 6 Na, and corners with 6 Li and 12 Ac. Through its 4 As, Li shares faces with 3 Na, edges with 3 Li and 3 Ac, and corners with 3 Na, 6 Li (Li–As–Li 113°) and 6 Ac. Through its 6 As, Ac shares faces with 2 Na, edges with 6 Li and 6 Ac, and corners with 12 Na and 12 Li.", "The relaxed crystal is itself among the listed phases, one from Alexandria.", "No moments survive from a start with parallel spins.", "The band gap is indirect, from Γ to L. The least direct gap lies at L."]}, "run_times": {"relaxation_and_ground_state": ["The learned potential PET-MAD, first guess at the structure, which DFT may not use (6 atoms): 11 s on 4 vCPUs (Intel Xeon).", "r²SCAN single point, 3 runs (6 atoms): from 3 s (75 k-points) to 12 s (75 k-points, spin-polarised) on 4 vCPUs (AMD EPYC), summing to 22 s.", "r²SCAN relaxation (6 atoms, 75 k-points, 7 steps): 20 s on 4 vCPUs (AMD EPYC).", "r²SCAN single point with band energies, 3 runs (6 atoms, 75 k-points): from 6 s (bands at 19 k-points) to 10 s (bands at 69 k-points) on 4 vCPUs (AMD EPYC), summing to 23 s.", "r²SCAN+SOC single point with band energies (6 atoms, 75 k-points, bands at 8 k-points): 21 s on 4 vCPUs (AMD EPYC).", "Together these used 6.5 vCPU-minutes."]}}